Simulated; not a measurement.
{"formula": "Ba2Pd6GaP", "space_group": "R-3m", "property": "orbital make-up of the electronic states", "method": {"name": "r²SCAN, with Löwdin's projections of the states", "program": "our DFT code", "known_error": "In our tests on 61 crystals, our DFT code and VASP agreed within 0.05 eV on a centre and 1 point on a share nine times in ten, but another choice of orbitals often changes a share by 10 to 60% of itself, and typically moves a centre by 0.1 eV, or by 0.3 for an early metal's d and 0.7 for a metal's p."}, "notes": ["Our DFT code projects the states on free atoms' orbitals, made orthogonal by Löwdin's method, and our own script averages over energy, so counts and shares are approximate.", "A shell's centre is the mean energy of the middle 80% of its filled states, over all its element's atoms, and its marks are the means around their 10% and 90% points. Its count includes its share of the bonds, so a formally empty shell has one too.", "Energies are from the Fermi level, and states are counted down to −12 eV, or −17 for Ba 5p, Ga 4s, Ga 4p and P 3p. A shell may have gaps between its marks, so its centre is a mean and needn't be a level. Weight in a distant band can pull a mark far out, and the centre too.", "Densities of states are of both spins, and are converged to about 5%, except beside narrow peaks and in dips. Those at the Fermi level are averaged over about 0.1 eV, so beside a steep edge they take in its tail.", "The rest of the states lies in shells that aren't named, such as most elements' outer s, or in no orbital, as between the atoms. Most metals' empty p shells aren't projected on, so their neighbours' counts and shares take in part of that weight.", "The empty d shell of Ba is projected on for the shares, and not for the counts.", "The d shell of Ba is wide enough to take in part of the neighbours' states, so its weight at the Fermi level can be too high.", "These states are calculated without spin–orbit coupling, which would split Ba 5p."], "caution": "Some of these results are doubtful; see the notes after them.", "values": {"filled_shells": {"Ba 5p": {"electrons_per_atom": 6.0, "centre_eV": -13.46, "lower_mark_eV": -13.7, "upper_mark_eV": -13.0}, "Pd 4d": {"electrons_per_atom": 9.4, "centre_eV": -2.63, "lower_mark_eV": -4.3, "upper_mark_eV": -1.3}, "Ga 4s": {"electrons_per_atom": 1.2, "centre_eV": -6.8, "lower_mark_eV": -7.5, "upper_mark_eV": -3.3}, "Ga 4p": {"electrons_per_atom": 2.3, "centre_eV": -2.48, "lower_mark_eV": -4.9, "upper_mark_eV": -0.6}, "P 3p": {"electrons_per_atom": 3.8, "centre_eV": -3.96, "lower_mark_eV": -6.0, "upper_mark_eV": -0.3}}, "states_at_the_fermi_level_per_eV_per_atom": 0.13, "mean_states_per_eV_per_atom_in_ranges_from_the_fermi_level": {"−1.5 to 0 eV": 0.73, "−0.3 to 0 eV": 0.68, "0 to 0.3 eV": 0.053, "0 to 1.5 eV": 0.32}, "shares_at_the_fermi_level_percent": {"Pd 4d": 54, "P 3p": 16, "Ba 5d": 11, "Ga 4p": 5, "the rest": 15}, "states_at_the_fermi_level_per_eV_per_atom_of_its_element": {"Ba 5d": 0.069, "Pd 4d": 0.12, "Ga 4s": 0.001, "Ga 4p": 0.059, "P 3p": 0.21}}, "structure": {"cell": {"a": 6.502, "c": 17.305}, "sites": [["Ba", "6c", 0, 0, 0.2835], ["Pd", "18h", 0.1409, 0.8591, 0.1134], ["Ga", "3a", 0, 0, 0], ["P", "3b", 0, 0, 0.5]], "relaxed_in": "r²SCAN", "starting_structure": "a calculated one from the Alexandria database"}, "ground_state": {"method": "r²SCAN", "program": "our DFT code", "energy_above_hull_meV_per_atom": 3, "magnetic_order": "none"}, "notes_on_the_results": {"notes": ["Averaged over about 0.1 eV, the curve that gives the ranges' means has 0.323 at its own Fermi level, so the figures at the Fermi level depend much on how the states are smeared and sampled.", "Within 1.5 eV of the Fermi level the density of states, per eV and atom and averaged over about 0.1 eV, is highest (2.07) at the lower end of that range. Within 1.5 eV of the Fermi level it is lowest (0.054) at +0.15 eV.", "The remaining notes are on the crystal's structure and ground state.", "The ground state's bands, in r²SCAN, touch or overlap only slightly, and that functional can close a real gap."]}, "run_times": {"this_property": ["Our DFT code, r²SCAN single point with density of states, 2 runs (10 atoms, 7×7×7 k-mesh, 12×12×12 k-mesh for the density of states): 17 to 24 s each on 16 vCPUs (AMD EPYC).", "Of these, the runs added for the analysis of the shells (methods run: r²SCAN) used 4.5 vCPU-minutes.", "Of these, the runs added for the analysis of the Fermi level (methods run: r²SCAN) used 6.4 vCPU-minutes.", "A calculation may also rest on runs that weren't added for it."]}}